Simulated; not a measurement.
{"formula": "NbNi12Sb3", "space_group": "P4/mmm", "property": "relaxed structure and formation energy", "method": {"name": "r²SCAN", "program": "dft", "known_error": "On magnetic metals in our tests, it missed measured formation enthalpies by 0.08 eV per atom and volumes by 2% on average. Its competing phases and elements may have used any of our builds. Put on one zero, their energies agreed within 0.13 meV per atom in nine of ten, but about one magnetic run in fifty ended in another state."}, "notes": ["A learned potential took the relaxation's first steps, and DFT finished it. No distortion of lower symmetry was looked for, except any that an order of spins or orbitals brings, so the crystal may be unstable against one.", "The values with spin–orbit coupling rest on a further run, with no atom moved and the spins started along c. All the others leave it out.", "The hull is built from a list of measured and predicted phases of these elements, in the same method. Most of those were relaxed by a learned potential and then loosely by DFT, which in a few left the potential's cell as it was.", "In our tests the cohesive energies of 22 transition metals missed by 0.4 eV per atom on average, and a compound carries its elements' errors in proportion.", "The states at the Fermi level are averaged over about 0.1 eV.", "A label such as Ni1 counts that element's sites, in the structure's order.", "The formation energy is relative to bcc Nb, ferromagnetic fcc Ni and rhombohedral Sb.", "Our list of phases has no other structure of this formula, so none was compared."], "caution": "Some of these results are doubtful; see the notes after them.", "values": {"formation_energy_eV_per_atom": -0.128, "energy_above_hull_meV_per_atom": 38, "cohesive_energy_eV_per_atom": 4.5, "band_gap_eV": 0.0, "states_at_fermi_level_per_eV_per_atom": 0.63, "unenhanced_sommerfeld_coefficient_mJ_per_K2_per_mol_of_atoms": 1.49, "density_g_per_cm3": 9.67, "volume_Å3_per_atom": 12.48, "magnetic_order": "antiferromagnetic", "kind_of_order_is_decided_in_this_method": false, "net_moment_μB_per_formula_unit": 0.0, "formation_energy_with_spin_orbit_eV_per_atom": -0.126, "band_gap_with_spin_orbit_eV": 0.0, "states_at_fermi_level_with_spin_orbit_per_eV_per_atom": 0.64, "dimensions_of_bonding": 3, "is_polar": false, "nearest_neighbours_Å": {"Nb–Ni": 2.55, "Ni–Ni": 2.55, "Ni–Sb": 2.6}, "neighbours": {"Nb": "12 Ni (8 at 2.55 and 4 at 2.60 Å) [cuboctahedron]", "Ni1": "8 Ni at 2.55 Å and 4 Nb at 2.60 Å [cuboctahedron]", "Ni2, Ni3 and Ni5": "4 Sb at 2.60 to 2.61 Å and 8 Ni at 2.60 to 2.63 Å [cuboctahedron]", "Ni4": "2 Nb at 2.55 Å, 8 Ni (2 at 2.55, 4 at 2.60 and 2 at 2.63 Å) and 2 Sb at 2.65 Å [cuboctahedron]", "Sb1 and Sb2": "12 Ni at 2.60 to 2.65 Å [cuboctahedron]"}, "shortest_distances_of_other_pairs_Å": {"Nb–Sb": 3.67, "Nb–Nb": 3.68, "Sb–Sb": 3.68}, "lowest_mixture_of_other_formulas": [{"formula": "NiSb", "space_group": "P6_3/mmc", "share_of_atoms": 0.375, "formation_energy_eV_per_atom": -0.255, "structure_is_from": "the Materials Project"}, {"formula": "Ni", "share_of_atoms": 0.375}, {"formula": "NbNi3", "space_group": "Pmmn", "share_of_atoms": 0.25, "formation_energy_eV_per_atom": -0.281, "structure_is_from": "the Materials Project"}], "energy_above_that_mixture_meV_per_atom": 38}, "structure": {"cell": {"a": 3.68, "c": 14.738}, "sites": [["Nb", "1a", 0, 0, 0], ["Ni", "1c", 0.5, 0.5, 0], ["Ni", "1d", 0.5, 0.5, 0.5], ["Ni", "2h", 0.5, 0.5, 0.247], ["Ni", "4i", 0, 0.5, 0.1196], ["Ni", "4i", 0, 0.5, 0.3739], ["Sb", "1b", 0, 0, 0.5], ["Sb", "2g", 0, 0, 0.2491]], "relaxed_in": "r²SCAN", "before_relaxation": {"source": "a calculated one from the Alexandria database", "space_group": "P4/mmm", "cell": {"a": 3.722, "c": 14.889}, "sites": [["Nb", "1a", 0, 0, 0], ["Ni", "1c", 0.5, 0.5, 0], ["Ni", "1d", 0.5, 0.5, 0.5], ["Ni", "2h", 0.5, 0.5, 0.2475], ["Ni", "4i", 0, 0.5, 0.12], ["Ni", "4i", 0, 0.5, 0.3741], ["Sb", "1b", 0, 0, 0.5], ["Sb", "2g", 0, 0, 0.2497]]}}, "notes_on_the_results": {"notes": ["The relaxed crystal is itself among the listed phases, one from Alexandria.", "The magnetic order is undecided, since the lowest states are too close to rank with confidence. DFT often gives a metal weak moments that the real one lacks, so this one's may not be real."]}, "run_times": {"relaxation_and_ground_state": ["The learned potential PET-OMat, first guess at the structure, which DFT may not use (16 atoms): 7 s on 4 vCPUs (Intel Xeon).", "r²SCAN single point, 12 runs: from 10 s (16 atoms, 196 k-points, light settings) to 5.1 min (32 atoms, 100 k-points, spin-polarised, light settings) on 4 vCPUs, summing to 14 min.", "r²SCAN single point, 4 runs (spin-polarised): from 21 s (16 atoms, 196 k-points, light settings) to 1.9 min (32 atoms, 648 k-points) on 16 vCPUs, summing to 4.3 min.", "r²SCAN single point, 3 runs (spin-polarised): from 4 s (16 atoms, 196 k-points, light settings) to 4 s (16 atoms, 1,296 k-points) on one H100 GPU, summing to 12 s.", "r²SCAN relaxation (16 atoms, 196 k-points, spin-polarised, 5 steps): 4 s on one H100 GPU.", "r²SCAN single point with band energies (32 atoms, 648 k-points, bands at 96 k-points, spin-polarised): 2.5 min on 16 vCPUs (AMD EPYC).", "r²SCAN single point with density of states (32 atoms, 64 k-points, 512-point k-mesh for the density of states, spin-polarised): 6 s on one H100 GPU.", "r²SCAN+SOC single point with density of states (32 atoms, 64 k-points, 512-point k-mesh for the density of states): 4.0 min on 16 vCPUs (AMD EPYC).", "Together these used 3.8 vCPU-hours and 23 s of an H100."]}}